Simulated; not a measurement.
{"title": "Selective deposition: binding and first reactions of aniline on TiN(111), with a full layer of F in the places of the next N", "notation": "A star marks what is bound to the surface.", "series": [{"series": "Selective deposition: aniline on each surface", "what_changes": "the surface"}, {"series": "Selective deposition: each inhibitor on TiN(111), with a full layer of F in the places of the next N", "what_changes": "the inhibitor"}], "method": {"slab": "The slab was cut from the bulk crystal, with 7 atomic layers, of which 4 are Ti. The lowest 3 are held at the bulk's places. A held layer of O covers its back. For this record DFT relaxed all but the 48 held atoms of the slab's 108 (Ti₄₈N₃₆O₁₂F₁₂), in a periodic cell of 10.35 by 10.35 Å at 120° (0.93 nm²) that is 30 Å high.", "dft": "Plane-wave PAW DFT, with a cutoff of 570 eV (around which the plane waves fade out), a 3×3 mesh of k-points shifted from Γ by 0.5 and 0.5 of a step, Gaussian smearing of 0.2 eV and a dipole correction. Each gas is one molecule in a box, at the same cutoff. Structures were converged on r²SCAN+rVV10's own forces, to 0.03 eV/Å unless a doubt says otherwise, by our optimiser, in which a learned potential only chooses the next point. Each energy is then a single point with a search for lower electronic states, magnetic ones included. The values in optB88-vdW, rev-vdW-DF2 and RPBE are such single points on r²SCAN+rVV10's structures, and not those methods' own minima or saddles. RPBE has no dispersion term, so can put a state that dispersion binds, as it does a large adsorbed molecule, far too high.", "search_for_poses": "Poses of the whole molecule were proposed by the learned potential PET-MAD-S 1.6.0 and another learned potential, from 240 starts and by brief heating. DFT relaxed 6 of the lowest. The bound state is the lowest that stayed whole, of those and of the reactions' own starts, and a lower one may exist.", "search_for_reactions": "The sorts of reaction were chosen by rule, from the molecule's groups and the face's sites. Each was searched with the potential PET-MAD (PET-MAD-S 1.6, learned from r²SCAN without spin), with D3(BJ) added, from many docked starts at a few sites of each kind and from the lowest poses, by climbing from half-made bonds and by driving them. DFT followed the likeliest paths of the likeliest sorts, going by their tops and by how firmly their products are held. A product is its own path's, and a lower one may lie at another site. A saddle has a negative curvature in DFT, and was followed down on both sides. No barrier was searched for between the gas, the bound state and a path's own start. A lower path, or another reaction altogether, may exist.", "warnings": "The optimiser's points go through the program's interface for dynamics, which can warn of a trajectory's energy whenever the search jumps to an unrelated structure. A real change of electronic state at a given structure shows against its single point, and is then listed as a doubt.", "states": "All of these are r²SCAN+rVV10's, unless a key names another method. An atom's number is its place in the cell, and a bonded neighbour is any atom within about 1.3 times the sum of the covalent radii, which at a saddle can be a mere contact. Energies count from the surface before the step, with any arriving gas far away. An imaginary wavenumber is from DFT's curvature along a direction that the optimiser's model gave, so its size is a lower limit. Where a molecule has no bound empty level, its LUMO is a state of its box. The dipole is the whole cell's, and is positive where its positive end is on top. Lists of vibrations hold the other atoms still, and so can give a smaller imaginary one. Positions are those of the molecule and the atoms that hold it, with the vacuum along +z."}, "known_errors": ["This method's transition states missed our check against measurements: r²SCAN+rVV10 put 18 of 19, mostly of small molecules on silicon and metals, lower against the gas than experiments do, and was off by 0.38 eV on average (76% of their mean size, or 3.7 decades in a rate at 250 °C), and rev-vdW-DF2 by 0.30 eV (59%). A second check judged r²SCAN+rVV10's mean errors by pass marks that we fixed beforehand. Its measurements are mostly of small molecules, and its desorptions mostly of weakly bound ones, near 200 K. The 55 free-energy barriers to desorption from metals were 22% off, mostly too high, which passes, but is no better than guessing one value for all (rev-vdW-DF2 was 30% off, mostly too low, and misses). Without Au and Ag r²SCAN+rVV10's error is 32%, which would miss. The 31 on bare oxides and graphite were 18% off, which passes (rev-vdW-DF2 was 29% off, and misses). The 20 prefactors of desorption were 1.5 decades off, mostly too high, which only just passes, but is no better than guessing one value for all. The 16 free-energy barriers to a first reaction on metals were 26% off, mostly too low, which misses (rev-vdW-DF2 was 26% off, mostly too low, and misses). The 14 free-energy barriers to a layer's decomposition on metals were 51% off, mostly too high, which misses, and is no better than guessing one value for all (rev-vdW-DF2 was 50% off, and misses). The worst was four times too high, in a perfect layer that left its fragments no free site, and 3 more layers gave no value. The 10 chances that a precursor reacts at a collision were 4.2 decades off, too high in 8, which misses, and is no better than guessing one value for all (rev-vdW-DF2 was 4.0 decades off, too high in 8, and misses). About half of those references are our estimates from the dose that saturates a face, whereas the calculation is for its best site. The 12 chances that H₂ or CH₄ reacts at a collision with a metal were 1.6 decades off, too high in 12, which passes (rev-vdW-DF2 was 1.0 decades off, too high in 10, and passes). The 43 full layers' densities were 27% off, which misses. On metals the outcome was right for 42 of 43 molecules that react on heating, and 18 of 27 that leave whole, which misses. Another 5 of its slowest cases hadn't ended. No rate was checked for a precursor of Mo, Ru or Hf, on a native oxide, or for any precursor on a layer.", "In r²SCAN+rVV10, 39 bound states moved by 0.02 eV on average (1% of the binding), and by 0.2 eV at most. The tops of 34 fastest reactions moved by 0.11 eV (11% of the barrier): four were lower by 0.1 to 0.5 eV, and three were higher, the worst by 0.8 and 1.2 eV. Once a slower reaction's top fell by 0.5 eV, which made it the fastest. Both searches share their potentials and their rules for sites, so they can miss the same path.", "Outside the rates, energies are electronic ones, extrapolated to no smearing, with no zero-point, thermal or entropy terms and no spin–orbit coupling. They hold for this slab and coverage, and the slab's size wasn't varied for this case.", "The face is one ideal slab, without steps, defects or impurities other than any that its description names, and it carries one such molecule in each cell.", "These are calculated steps on ideal slabs, and no forecast of whether or where a film grows, even where the methods agree. A rule that we built on such steps called 22 of 50 published cases of selective deposition rightly (44%), where always saying “no selectivity” gets 25."], "doubts": ["The full, ordered layer is an idealised ending."], "binding": {"value": {"quantity": "adsorption energy, which is negative where it binds. With its sign turned it's the barrier to desorption, if none lies in the way of adsorption", "eV": {"r²SCAN+rVV10": -0.57, "optB88-vdW": -0.65, "rev-vdW-DF2": -0.44, "RPBE": 0.34}, "agreement": "The slab's 3 methods with dispersion agree on the sign, and span 0.21 eV, or 37% of r²SCAN+rVV10's value. RPBE, without dispersion, has the opposite sign to r²SCAN+rVV10."}, "relaxed_poses_above_the_lowest_in_r²SCAN+rVV10_eV": "0.00, 0.01, 0.01, 0.01, 0.01, 0.01. These are the relaxations' own energies, before any search for a lower magnetic state.", "held_by": "no bond or hydrogen bond, going by distances", "shortest_distances_Å": {"its H to the face's F": 2.61}, "states": {"the surface alone": {"bonded_neighbours_Å": {"F94": "Ti73 2.13, Ti84 2.13, Ti82 2.13", "F95": "Ti74 2.13, Ti73 2.13, Ti83 2.13"}, "bader_charges_e": {"F94": -0.79, "F95": -0.79}, "work_function_eV": 4.31, "dipole_e_Å": 0.85}, "the free molecule": {"bonded_neighbours_Å": {"N109": "H116 1.01, H117 1.01, C110 1.39", "H116": "N109 1.01", "H117": "N109 1.01"}, "bader_charges_e": {"N109": -1.15, "H116": 0.39, "H117": 0.39}, "homo_lumo_gap_eV": {"r²SCAN+rVV10": 4.29}}, "the bound molecule": {"bonded_neighbours_Å": {"F94": "Ti84 2.12, Ti73 2.13, Ti82 2.14", "F95": "Ti74 2.12, Ti73 2.14, Ti83 2.14", "N109": "H117 1.01, H116 1.01, C110 1.39", "H116": "N109 1.01", "H117": "N109 1.01"}, "bader_charges_e": {"F94": -0.8, "F95": -0.8, "N109": -1.16, "H116": 0.39, "H117": 0.39, "sum over the atoms from the gas": 0.06}, "work_function_eV": 4.59, "dipole_e_Å": 0.7}}, "vibrations": {"method": "r²SCAN+rVV10, harmonic, with imaginary wavenumbers written as negative", "moving_atoms": "C6H7N", "zero_point_energy_less_the_reactants_eV": 0.02, "wavenumbers_per_cm": [3659, 3554, 3180, 3162, 3156, 3141, 3139, 1651, 1637, 1618, 1526, 1497, 1377, 1361, 1309, 1195, 1174, 1133, 1063, 1047, 1013, 988, 971, 883, 835, 828, 765, 713, 633, 568, 535, 508, 421, 387, 344, 237, 88, 83, 73, 43, 32, 28]}, "positions_Å": "Ti73 -4.32 7.46 14.16; Ti74 -4.34 10.46 14.16; Ti82 -6.88 5.95 14.17; Ti83 -6.89 8.98 14.17; Ti84 -4.34 4.48 14.16; F94 -5.15 5.97 15.44; F95 -5.15 8.97 15.42; N109 -4.82 7.47 18.18; C110 -6.20 7.47 18.14; C111 -6.92 6.27 18.15; C112 -8.31 6.27 18.18; C113 -9.01 7.47 18.19; C114 -8.30 8.67 18.17; C115 -6.92 8.67 18.15; H116 -4.37 8.31 17.83; H117 -4.37 6.63 17.84; H118 -6.38 5.32 18.15; H119 -8.84 5.33 18.19; H120 -10.09 7.47 18.21; H121 -8.84 9.61 18.18; H122 -6.37 9.61 18.14"}, "reactions": [{"sort": "condensation of its N–H with the face's F", "equation": "F* + aniline → NHPh* + HF", "reacting_bonds": {"where_the_path's_search_began": "in place of a F atom bonded to three Ti", "bonds_to_form": ["H116–F86", "N109–Ti77"], "bonds_to_break": ["H116–N109"], "bonds_free_to_break_or_stay": ["F86–Ti74", "F86–Ti77", "F86–Ti81"]}, "outcome": "One saddle was found on the path.", "values": [{"quantity": "barrier, from the bound molecule to the highest saddle", "eV": {"r²SCAN+rVV10": 2.35, "optB88-vdW": 2.48, "rev-vdW-DF2": 2.41, "RPBE": 2.59}, "agreement": "The slab's 3 methods with dispersion span 0.13 eV, or 6% of r²SCAN+rVV10's value."}, {"quantity": "energy of the highest saddle, from the reactants apart", "eV": {"r²SCAN+rVV10": 1.78, "optB88-vdW": 1.83, "rev-vdW-DF2": 1.96, "RPBE": 2.93}, "agreement": "The slab's 3 methods with dispersion agree on the sign, and span 0.18 eV, or 10% of r²SCAN+rVV10's value. RPBE, without dispersion, has the same sign as r²SCAN+rVV10."}, {"quantity": "reaction energy with all the products on the surface, from the reactants apart", "eV": {"r²SCAN+rVV10": 0.92, "optB88-vdW": 0.88, "rev-vdW-DF2": 1.0, "RPBE": 1.82}, "agreement": "The slab's 3 methods with dispersion agree on the sign, and span 0.12 eV, or 13% of r²SCAN+rVV10's value. RPBE, without dispersion, has the same sign as r²SCAN+rVV10."}, {"quantity": "reaction energy with the by-product in the gas, from the reactants apart", "eV": {"r²SCAN+rVV10": 1.2, "optB88-vdW": 1.13, "rev-vdW-DF2": 1.22, "RPBE": 1.82}, "agreement": "The slab's 3 methods with dispersion agree on the sign, and span 0.09 eV, or 8% of r²SCAN+rVV10's value. RPBE, without dispersion, has the same sign as r²SCAN+rVV10."}, {"quantity": "desorption energy of the by-product, which includes the surface's relaxation afterwards, with no barrier searched for", "eV": {"r²SCAN+rVV10": 0.28, "optB88-vdW": 0.25, "rev-vdW-DF2": 0.22, "RPBE": 0.0}, "agreement": "The slab's 3 methods with dispersion agree on the sign, and span 0.06 eV, or 21% of r²SCAN+rVV10's value."}], "states": [{"state": "the path's start", "is": "a minimum", "energy_eV": -0.47, "lengths_Å": {"H116–F86": 3.48, "N109–Ti77": 3.83, "H116–N109": 1.01, "F86–Ti74": 2.13, "F86–Ti77": 2.14, "F86–Ti81": 2.12}, "bonded_neighbours_Å": {"Ti74": "N61 2.03, N71 2.04, N62 2.04, F86 2.13, F95 2.13, F87 2.14", "Ti77": "N61 2.03, N64 2.04, N65 2.05, F89 2.12, F85 2.14, F86 2.14", "Ti81": "N62 2.04, N69 2.04, N65 2.04, F86 2.12, F90 2.13, F93 2.14", "F86": "Ti81 2.12, Ti74 2.13, Ti77 2.14", "N109": "H117 1.01, H116 1.01, C110 1.39", "H116": "N109 1.01"}, "bader_charges_e": {"Ti74": 1.79, "Ti77": 1.8, "Ti81": 1.79, "F86": -0.8, "N109": -1.15, "H116": 0.39, "sum over the atoms from the gas": 0.04}, "work_function_eV": 4.03, "dipole_e_Å": 0.99}, {"state": "the saddle", "is": "a saddle", "energy_eV": 1.78, "lengths_Å": {"H116–F86": 1.0, "N109–Ti77": 2.22, "H116–N109": 1.5, "F86–Ti74": 2.49, "F86–Ti77": 3.66, "F86–Ti81": 3.89}, "angles_deg": {"N109–H116–F86": 152, "Ti74–F86–H116": 84, "Ti77–F86–H116": 37, "Ti81–F86–H116": 51, "H116–N109–Ti77": 102, "F86–Ti77–N109": 40}, "imaginary_wavenumber_per_cm": 141, "bonded_neighbours_Å": {"Ti74": "N61 2.07, N62 2.08, N71 2.11, F87 2.17, F95 2.20, F86 2.49", "Ti77": "N65 2.05, N61 2.06, N109 2.22, N64 2.24, F89 2.16, F85 2.16", "Ti81": "N65 2.02, N62 2.05, N69 2.14, N109 2.36, F93 2.15, F90 2.17", "F86": "H116 1.00, Ti74 2.49", "N109": "H117 1.03, C110 1.44, Ti77 2.22, Ti81 2.36", "H116": "F86 1.00"}, "bader_charges_e": {"Ti74": 1.62, "Ti77": 1.67, "Ti81": 1.65, "F86": -0.76, "N109": -1.31, "H116": 0.68}, "work_function_eV": 4.12, "dipole_e_Å": 0.94}, {"state": "the path's end", "is": "a minimum", "energy_eV": 0.92, "lengths_Å": {"H116–F86": 0.93, "N109–Ti77": 2.19, "H116–N109": 2.85, "F86–Ti74": 3.88, "F86–Ti77": 4.85, "F86–Ti81": 5.0}, "bonded_neighbours_Å": {"Ti74": "N61 2.02, N62 2.04, N71 2.11, N109 2.36, H117 2.09, F95 2.14, F87 2.16", "Ti77": "N61 2.03, N65 2.04, N64 2.18, N109 2.19, F85 2.16, F89 2.17", "Ti81": "N65 2.03, N62 2.03, N69 2.15, N109 2.17, F93 2.16, F90 2.17", "F86": "H116 0.93", "N109": "H117 1.04, C110 1.46, Ti81 2.17, Ti77 2.19, Ti74 2.36", "H116": "F86 0.93"}, "bader_charges_e": {"Ti74": 1.67, "Ti77": 1.71, "Ti81": 1.74, "F86": -0.74, "N109": -1.35, "H116": 0.71}, "work_function_eV": 3.6, "dipole_e_Å": 1.21, "other_bonds_since_the_reactants": "Ti74–N109, Ti74–H117 and Ti81–N109 formed"}, {"state": "the surface after the step", "is": "a minimum", "lengths_Å": {"N109–Ti77": 2.19}, "bonded_neighbours_Å": {"Ti74": "N61 2.02, N62 2.05, N71 2.11, N109 2.35, H117 2.10, F95 2.14, F87 2.17", "Ti77": "N61 2.03, N65 2.04, N64 2.19, N109 2.19, F85 2.16, F89 2.17", "Ti81": "N65 2.02, N62 2.04, N69 2.14, N109 2.18, F93 2.15, F90 2.17", "N109": "H117 1.03, C110 1.46, Ti81 2.18, Ti77 2.19, Ti74 2.35"}, "bader_charges_e": {"Ti74": 1.67, "Ti77": 1.71, "Ti81": 1.74, "N109": -1.36}, "work_function_eV": 3.74, "dipole_e_Å": 1.13, "other_bonds_since_the_reactants": "Ti74–N109, Ti74–H117 and Ti81–N109 formed"}, {"state": "the leaving gas", "is": "a molecule of HF", "lengths_Å": {"H116–F86": 0.92}, "bonded_neighbours_Å": {"F86": "H116 0.92", "H116": "F86 0.92"}, "bader_charges_e": {"F86": -0.72, "H116": 0.72}, "homo_lumo_gap_eV": {"r²SCAN+rVV10": 9.74}}], "vibrations_at_its_top": {"method": "r²SCAN+rVV10, harmonic, with imaginary wavenumbers written as negative", "moving_atoms": "C6H7FN", "zero_point_energy_less_the_reactants_eV": -0.02, "wavenumbers_per_cm": [3285, 3190, 3183, 3171, 3162, 3151, 2515, 1630, 1621, 1519, 1497, 1401, 1368, 1290, 1232, 1207, 1182, 1165, 1109, 1052, 1020, 1003, 1001, 983, 918, 845, 819, 771, 715, 663, 633, 573, 531, 468, 423, 400, 264, 188, 178, 153, 137, 88, 41, 33, -126]}, "positions_Å": {"the saddle": "N61 1.72 0.02 13.11; N62 1.72 2.97 13.11; N64 4.29 -1.45 13.12; N65 4.32 1.48 13.10; N69 4.31 4.45 13.10; N71 -0.83 1.49 13.11; Ti74 0.91 1.49 14.32; Ti77 3.36 0.17 14.35; Ti81 3.42 2.88 14.25; F85 2.59 -1.52 15.43; F86 0.91 1.36 16.80; F87 -0.09 3.11 15.35; F89 5.28 -0.05 15.32; F90 2.60 4.49 15.45; F93 5.28 3.05 15.34; F95 -0.13 -0.16 15.33; N109 3.24 1.48 16.14; C110 4.04 1.31 17.32; C111 4.53 2.42 18.01; C112 5.26 2.26 19.18; C113 5.52 0.98 19.68; C114 5.00 -0.12 19.01; C115 4.26 0.04 17.84; H116 1.88 1.15 16.68; H117 2.84 2.42 16.27; H118 4.34 3.42 17.63; H119 5.64 3.13 19.70; H120 6.09 0.86 20.58; H121 5.17 -1.12 19.39; H122 3.85 -0.83 17.34", "the surface after the step": "N61 1.72 -0.02 13.05; N62 1.72 3.00 13.10; N64 4.30 -1.47 13.11; N65 4.32 1.49 13.09; N69 4.31 4.48 13.10; N71 -0.84 1.49 13.10; Ti74 0.96 1.45 14.21; Ti77 3.34 0.13 14.26; Ti81 3.41 2.89 14.23; F85 2.57 -1.54 15.38; F87 0.00 2.99 15.39; F89 5.20 -0.01 15.36; F90 2.57 4.52 15.40; F93 5.22 3.02 15.39; F95 -0.03 -0.01 15.41; N109 2.70 1.55 15.80; C110 3.29 1.47 17.13; C111 3.55 2.64 17.83; C112 4.12 2.59 19.09; C113 4.44 1.36 19.67; C114 4.16 0.19 18.98; C115 3.58 0.24 17.71; H117 1.81 2.03 16.04; H118 3.32 3.60 17.38; H119 4.33 3.51 19.63; H120 4.89 1.32 20.65; H121 4.39 -0.77 19.42; H122 3.35 -0.68 17.19"}}], "rates": {"about": "Rates are by transition-state theory, from each named method's energies on r²SCAN+rVV10's structures, with a value for each temperature. The spread is the range of the methods' logarithms. rev-vdW-DF2 and optB88-vdW are close kin, so their agreement shows little. Gases are ideal, with their translation, rigid rotation, symmetry number and spin. Calculated vibrations are r²SCAN+rVV10's harmonic ones, of the whole molecule and of the surface's light atoms that it engages. A small imaginary one counts as real, and any under 50 cm⁻¹ is raised to that. Every site is taken to cover 0.2 nm², to match the calculated one, to ignore its neighbours and to trap each molecule that strikes it while it's empty. Desorption follows from that by detailed balance. “At once” marks a constant over kT/h, about 10¹³ s⁻¹, where this theory fails and no spread is given. A reaction's rate is how fast an unreacted site is converted for good, if that were its only reaction. A product can fall back until its by-product leaves, or until a further step uses it up, which is assumed to take a second. Only the time that a site spends unreacted is counted, so a rate can exceed that step's. The rate includes the wait for a molecule, so it can't exceed the collisions, and methods that all reach that limit may still differ on the barrier. Tunnelling, other conformers and a weakly bound molecule's free gliding are left out, so the spread isn't the whole error. These are single steps on an ideal face, and not rates of growth.", "celsius": [150, 250, 350, 450], "gas_pressure_Pa": 10, "log10_collisions_with_a_site_per_second": [4.4, 4.4, 4.3, 4.3], "the_whole_molecule": {"vibrations": "calculated", "entropy_of_adsorption_J_per_mol_K_at_250_C_and_1_bar": -161, "desorption": {"log10_prefactor_per_second_at_250_C": 16.6, "arrhenius_activation_energy_eV_at_250_C": {"r²SCAN+rVV10": 0.46, "optB88-vdW": 0.54}, "log10_rate_constant_per_second": {"r²SCAN+rVV10": [11.1, 12.2, 12.9, "at once"], "rev-vdW-DF2": [12.6, "at once", "at once", "at once"], "optB88-vdW": [10.1, 11.4, 12.2, 12.8], "spread": [2.5, null, null, null]}}, "log10_share_of_sites_taken_if_it_did_not_react": {"r²SCAN+rVV10": [-6.7, -7.8, -8.5, -9.0], "rev-vdW-DF2": [-8.2, -9.0, -9.5, -9.9], "optB88-vdW": [-5.7, -7.0, -7.9, -8.5], "spread": [2.5, 2.0, 1.6, 1.4]}}, "reactions": [{"equation": "F* + aniline → NHPh* + HF", "vibrations": "calculated", "over_its_transition_state_from_the_bound_molecule": {"log10_prefactor_per_second_at_250_C": 11.4, "arrhenius_activation_energy_eV_at_250_C": {"r²SCAN+rVV10": 2.28, "rev-vdW-DF2": 2.34, "optB88-vdW": 2.41}, "log10_rate_constant_per_second": {"r²SCAN+rVV10": [-15.8, -10.6, -7.1, -4.5], "rev-vdW-DF2": [-16.5, -11.2, -7.5, -4.9], "optB88-vdW": [-17.4, -11.9, -8.2, -5.5], "spread": [1.6, 1.3, 1.1, 1.0]}}, "log10_reverse_rate_constant_per_second": {"r²SCAN+rVV10": [0.5, 2.4, 3.7, 4.7], "rev-vdW-DF2": [-0.7, 1.4, 2.9, 3.9], "optB88-vdW": [-0.6, 1.5, 2.9, 4.0], "spread": [1.2, 1.0, 0.8, 0.8]}, "desorption_of_its_by_product": {"log10_prefactor_per_second_at_250_C": 14.2, "arrhenius_activation_energy_eV_at_250_C": {"r²SCAN+rVV10": 0.19, "rev-vdW-DF2": 0.13, "optB88-vdW": 0.17}, "log10_rate_constant_per_second": {"r²SCAN+rVV10": [11.9, 12.4, 12.7, 12.9], "rev-vdW-DF2": [12.7, 13.0, "at once", "at once"], "optB88-vdW": [12.2, 12.6, 12.9, 13.0], "spread": [0.8, 0.6, null, null]}}, "log10_chance_that_a_colliding_molecule_reacts_before_it_leaves": {"r²SCAN+rVV10": [-26.9, -22.8, -19.9, -17.9], "rev-vdW-DF2": [-29.1, -24.5, -21.4, -19.1], "optB88-vdW": [-27.5, -23.3, -20.4, -18.2], "spread": [2.2, 1.7, 1.5, 1.2]}, "log10_rate_per_site_per_second": {"r²SCAN+rVV10": [-22.5, -18.4, -15.6, -13.6], "rev-vdW-DF2": [-24.7, -20.2, -17.1, -14.8], "optB88-vdW": [-23.1, -18.9, -16.0, -13.9], "spread": [2.2, 1.8, 1.5, 1.2]}}]}, "run_times": ["placing of the adsorbate's starts, by geometry alone: 4 s on 4 vCPUs (Intel Xeon).", "relaxations with a learned potential, and not DFT, 2 runs (122 atoms): 3 to 41 s each on one shared H100.", "anneals by molecular dynamics, and relaxations with a learned potential, and not DFT, 2 runs (120 to 122 atoms): 34 to 61 s each on one shared H100.", "search for poses with the learned potential PET-MAD-S 1.6.0 and D3 (122 atoms): 1,407 s on 16 vCPUs (AMD EPYC).", "r²SCAN+rVV10 relaxation, with the learned potential PET-MAD choosing the steps, 11 runs (108 to 122 atoms): 150 to 2,527 s each on 16 vCPUs (AMD EPYC, Intel Xeon).", "r²SCAN+rVV10 single point, with a search for lower electronic states, 9 runs (108 to 122 atoms): 691 to 1,460 s each on 16 vCPUs (AMD EPYC, Intel Xeon).", "r²SCAN+rVV10 relaxation of a molecule in the DFT code, with the learned potential PET-MAD choosing the steps, 2 runs (2 to 14 atoms): 22 to 76 s each on 8 vCPUs (AMD EPYC, Intel Xeon).", "r²SCAN+rVV10 single point of a molecule in the DFT code, with a search for lower electronic states, 2 runs (2 to 14 atoms): 14 to 82 s each on 8 vCPUs (AMD EPYC).", "search for the step's paths with the learned potential PET-MAD and D3(BJ) (122 atoms): 3,837 s on 16 vCPUs (AMD EPYC).", "r²SCAN+rVV10 search for saddles and their ends in the DFT code, with the learned potential PET-MAD choosing the steps (122 atoms): 3,051 s on 32 vCPUs (Intel Xeon).", "rev-vdW-DF2 single point of a molecule in the DFT code, with a search for lower electronic states, 2 runs (2 to 14 atoms): 11 to 47 s each on 8 vCPUs (AMD EPYC, Intel Xeon).", "optB88-vdW single point of a molecule in the DFT code, with a search for lower electronic states, 2 runs (2 to 14 atoms): 11 to 49 s each on 8 vCPUs (AMD EPYC, Intel Xeon).", "RPBE single point of a molecule in the DFT code, with a search for lower electronic states, 2 runs (2 to 14 atoms): 6 to 26 s each on 8 vCPUs (AMD EPYC, Intel Xeon).", "rev-vdW-DF2 single point, with a search for lower electronic states, 2 runs (108 to 122 atoms): 376 to 1,813 s each on 16 vCPUs (AMD EPYC, Intel Xeon).", "optB88-vdW single point, with a search for lower electronic states, 2 runs (108 to 122 atoms): 308 to 445 s each on 16 vCPUs (AMD EPYC).", "RPBE single point, with a search for lower electronic states, 2 runs (108 to 122 atoms): 426 to 654 s each on 16 vCPUs (Intel Xeon).", "rev-vdW-DF2 single points on 4 structures in the DFT code, with a search for lower electronic states (122 atoms): 3,801 s on 16 vCPUs (Intel Xeon).", "optB88-vdW single points on 4 structures in the DFT code, with a search for lower electronic states (122 atoms): 1,984 s on 16 vCPUs (Intel Xeon).", "RPBE single points on 4 structures in the DFT code, with a search for lower electronic states (122 atoms): 2,073 s on 16 vCPUs (Intel Xeon).", "r²SCAN+rVV10 force constants by finite differences in the DFT code, 10 runs (108 to 122 atoms): 955 to 14,458 s each on 16 vCPUs (AMD EPYC, Intel Xeon).", "r²SCAN+rVV10 force constants by finite differences in the DFT code, 2 runs (2 to 14 atoms): 109 to 980 s each on 8 vCPUs (Intel Xeon)."]}